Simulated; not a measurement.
{"material": "amorphous C₅₆Si₂₆H₁₈ at 2.434 g/cm³", "nominal_atomic_percent": {"C": 56.0, "H": 18.0, "Si": 26.0}, "how_its_cells_were_made": "Learned potentials (NEPs) cooled 6 melts of about 112 atoms (starting temperature 3900 to 4000 K) at 8.5 to 35 K/ps, at the stated density. Of several coolings of each, the amorphous one of lowest energy was annealed by the learned potential PET-MAD. The amorphous ones were 4 from NEP89 and 2 from the NEP fitted to PBEsol. VASP, in r²SCAN+rVV10 without spin, then relaxed each glass's atoms at 0 K. Springs hindered gas molecules from forming while it was hot. The density is an input. So fast a quench leaves far more dangling bonds than a real film has, and the composition may really crystallise or unmix.", "cell": "Number 4 of 6. One cell's values scatter about the glass's.", "atoms_in_the_cell": {"C": 63, "H": 20, "Si": 29}, "structure": {"method": "A learned potential's quench, last relaxed in r²SCAN+rVV10 by our DFT code.", "cubic_cell_side_angstrom": 10.278, "positions_angstrom": {"C": [[0.51, 4.47, 7.15], [3.46, 10.17, 9.46], [1.38, 1.87, 6.41], [1.02, 6.6, 5.02], [4.21, 5.72, 2.04], [9.42, 5.22, 0.77], [3.95, 4.81, 9.64], [2.61, 0.76, 8.75], [4.84, 3.39, 7.24], [3.62, 0.17, 0.64], [3.65, 3.31, 2.66], [9.6, 0.2, 0.44], [4.04, 6.45, 3.27], [8.88, 5.84, 3.26], [3.22, 2.02, 2.4], [6.02, 4.3, 6.83], [9.81, 5.17, 2.22], [9.28, 8.86, 3.79], [1.05, 7.96, 7.75], [2.82, 1.34, 3.67], [3.04, 2.59, 0.07], [10.01, 4.42, 10.16], [3.68, 7.22, 6.15], [6.61, 1.64, 5.85], [4.01, 3.67, 4.01], [4.03, 8.96, 8.69], [6.32, 8.8, 6.72], [6.79, 0.84, 1.99], [6.91, 7.98, 9.78], [4.86, 6.4, 0.99], [6.78, 2.07, 1.42], [7.66, 5.24, 3.45], [3.81, 4.34, 1.72], [5.82, 2.03, 4.56], [1.37, 9.03, 6.48], [0.97, 5.77, 2.22], [4.8, 5.89, 9.98], [8.93, 2.76, 2.54], [8.77, 7.3, 6.24], [6.21, 0.71, 8.67], [8.24, 4.55, 5.71], [9.89, 3.71, 2.81], [5.24, 3.42, 4.58], [7.88, 9.6, 3.91], [3.09, 6.31, 7.34], [3.51, 3.95, 0.38], [7.16, 5.2, 4.84], [8.72, 2.54, 7.98], [8.4, 8.47, 9.86], [4.89, 9.5, 3.48], [4.02, 0.37, 6.28], [2.4, 2.12, 9.16], [8.87, 1.47, 3.15], [3.01, 4.42, 4.78], [7.75, 3.16, 1.72], [8.91, 0.03, 6.95], [8.71, 9.98, 9.86], [6.44, 5.72, 7.37], [3.23, 1.56, 1.05], [7.01, 4.44, 2.35], [5.79, 4.62, 5.3], [0.57, 3.7, 3.96], [7.86, 0.56, 3.0]], "H": [[6.49, 1.92, 3.72], [8.97, 8.02, 9.03], [2.13, 0.49, 3.52], [10.08, 9.51, 4.16], [9.4, 2.36, 5.44], [9.47, 8.75, 2.71], [6.04, 4.1, 2.7], [1.53, 5.36, 1.38], [8.66, 5.93, 0.47], [0.46, 3.7, 0.27], [9.89, 1.25, 0.42], [8.87, 8.05, 0.48], [0.92, 6.86, 2.08], [9.7, 1.2, 3.8], [4.33, 3.22, 6.27], [10.07, 9.88, 1.21], [2.41, 7.53, 10.24], [8.08, 3.51, 0.74], [6.04, 2.3, 0.65], [6.8, 5.11, 1.51]], "Si": [[1.81, 3.2, 7.66], [7.48, 3.11, 6.63], [9.93, 4.05, 5.49], [6.46, 8.36, 3.61], [9.44, 4.23, 8.45], [8.3, 5.74, 7.18], [9.81, 1.61, 6.73], [9.54, 7.11, 4.54], [7.41, 10.16, 5.82], [6.14, 6.48, 8.93], [8.01, 0.84, 8.56], [6.87, 7.23, 5.78], [6.01, 7.87, 1.21], [3.52, 8.23, 3.17], [5.27, 9.98, 1.69], [1.93, 2.67, 4.74], [2.28, 0.35, 6.93], [3.59, 4.56, 7.88], [2.7, 7.64, 8.68], [2.21, 8.01, 5.13], [5.32, 1.49, 7.28], [1.24, 6.21, 6.85], [2.25, 9.02, 1.27], [4.28, 5.84, 4.98], [4.41, 0.7, 4.49], [9.84, 8.72, 6.95], [5.96, 9.2, 8.63], [1.65, 5.29, 3.88], [4.48, 8.9, 6.72]]}}, "density": {"method": "It's an input.", "g_per_cm3": 2.43}, "pressure": {"method": "The static pressure at that density, in r²SCAN+rVV10 by our DFT code.", "known_error": "It was within 1.5 GPa of VASP's in 19 films. It depends on the quench, and isn't a prediction of a deposited film's stress.", "gpa": 0.4}, "thermal_conductivity": {"method": "Calculated by the harmonic theory of Allen and Feldman, in r²SCAN+rVV10 without spin, by our plane-wave PAW DFT code. That relaxed the cell's atoms again at its volume, to 0.003 eV/Å, and found its force constants by perturbation theory, at 500 eV and the k-point (¼, ¼, ¼). They were interpolated to 4×4×4 wavevectors. The long-ranged forces of the Born charges are left out in this cell, and the levels there are smeared by 0.05 eV. A mode's diffusivity sums its couplings to the others by the heat flux, and we gave that sum's delta function a Gaussian's standard deviation of 2 meV, which is four spacings of the lower half of the modes. The modes have Bose–Einstein statistics, and the structure is frozen at every temperature. Anharmonicity, the long free paths of sound waves, any electrons' heat and a film's interfaces are left out.", "known_error": "It failed its check, and can read far too low. For 17 films of silicon nitride, silicon and carbon at room temperature, it gave a median 0.7 of the measured value, and 0.4 to 1.0 for eight in ten. It told them apart no better than one constant does. Hydrogenated silicon came out at a third of the measured value, and a bulk diamond-like carbon at under a tenth. Three carbon films read 0.8 to 1.5 at room temperature, and 0.4 to 0.9 at 100 K.", "cautions": ["Some of these results are doubtful; see the notes after them."], "at_300_k_w_per_m_k": 1.01, "along_x_y_and_z_at_300_k_w_per_m_k": [0.875, 1.19, 0.96], "by_temperature_w_per_m_k": {"100 K": 0.41, "150 K": 0.642, "200 K": 0.809, "250 K": 0.926, "300 K": 1.01, "400 K": 1.11, "500 K": 1.17, "600 K": 1.21}, "notes_on_the_results": {"cautions": ["In this cell, halving or doubling the Gaussian changes the value at 100 K by 18%.", "Its response to a field was very uneven, or off by over 10% by the program's estimate, so it was run again without the field."]}}, "run_times": ["r²SCAN+rVV10 relaxation, perturbation theory with a field and Allen–Feldman sums in our DFT code (112 atoms): 772 s on 16 vCPUs (AMD EPYC).", "r²SCAN+rVV10 relaxation, perturbation theory and Allen–Feldman sums in our DFT code (112 atoms): 497 s on 16 vCPUs (AMD EPYC)."]}